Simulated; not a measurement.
{"formula": "Zr2VSe4", "space_group": "C2/m", "property": "orbital make-up of the electronic states", "method": {"name": "r²SCAN, with Löwdin's projections of the states", "program": "our DFT code", "known_error": "In our tests on 61 crystals, our DFT code and VASP agreed within 0.05 eV on a centre and 1 point on a share nine times in ten, but another choice of orbitals often changes a share by 10 to 60% of itself, and typically moves a centre by 0.1 eV, or by 0.3 for an early metal's d and 0.7 for a metal's p."}, "notes": ["Our DFT code projects the states on free atoms' orbitals, made orthogonal by Löwdin's method, and our own script averages over energy, so counts and shares are approximate.", "A shell's centre is the mean energy of the middle 80% of its filled states, over all its element's atoms, and its marks are the means around their 10% and 90% points. Its count includes its share of the bonds, so a formally empty shell has one too.", "Energies are from the Fermi level, and states are counted down to −17 eV. A shell may have gaps between its marks, so its centre is a mean and needn't be a level. Weight in a distant band can pull a mark far out, and the centre too.", "Densities of states are of both spins, and are converged to about 5%, except beside narrow peaks and in dips. Those at the Fermi level are averaged over about 0.1 eV, so beside a steep edge they take in its tail.", "The rest of the states lies in shells that aren't named, such as most elements' outer s, or in no orbital, as between the atoms. Most metals' empty p shells aren't projected on, so their neighbours' counts and shares take in part of that weight.", "These states are calculated without spin–orbit coupling, which would split Se 4p.", "The remaining notes are on the crystal's structure and ground state.", "Without a U, r²SCAN can turn an insulating sulfide or selenide with moments into a metal, as r²SCAN did GaV₄S₈ in our tests, though most such metals had no gap in HSE06 either.", "r²SCAN can give a metal moments that are too large, or that the real one lacks, and can choose the wrong order."], "caution": "The crystal's structure or ground state is in some doubt; see the notes after the results.", "structure": {"cell": {"a": 14.197, "b": 3.689, "c": 6.52, "beta": 117.05}, "sites": [["Zr", "4i", 0.2541, 0, 0.2728], ["V", "2a", 0, 0, 0], ["Se", "4i", 0.1134, 0, 0.4432], ["Se", "4i", 0.3779, 0, 0.043]], "relaxed_in": "r²SCAN", "starting_structure": "a calculated one from the Alexandria database"}, "values": {"filled_shells": {"Zr 4d": {"electrons_per_atom": 3.0, "centre_eV": null, "lower_mark_eV": null, "upper_mark_eV": -0.4}, "V 3d": {"electrons_per_atom": 3.8, "centre_eV": -2.02, "lower_mark_eV": -4.9, "upper_mark_eV": -0.8}, "Se 4p": {"electrons_per_atom": 4.6, "centre_eV": -4.2, "lower_mark_eV": -5.9, "upper_mark_eV": -2.6}}, "states_at_the_fermi_level_per_eV_per_atom": 0.38, "mean_states_per_eV_per_atom_in_ranges_from_the_fermi_level": {"−1.5 to 0 eV": 0.46, "−0.3 to 0 eV": 0.35, "0 to 0.3 eV": 0.38, "0 to 1.5 eV": 0.6}, "shares_at_the_fermi_level_percent": {"Zr 4d": 65, "V 3d": 16, "Se 4p": 14, "the rest": 5}, "states_at_the_fermi_level_per_eV_per_atom_of_its_element": {"Zr 4d": 0.86, "V 3d": 0.43, "Se 4p": 0.092}}, "ground_state": {"method": "r²SCAN", "program": "our DFT code", "energy_above_hull_meV_per_atom": 13, "magnetic_order": "antiferromagnetic"}, "notes_on_the_results": {"notes": ["Part of Zr 4d lies far down, among the s bands, which pull its lower mark down to −9.1 eV, and can pull its centre too, which comes out at −3.34 eV, so neither is given as a value.", "Within 1.5 eV of the Fermi level the density of states, per eV and atom and averaged over about 0.1 eV, is highest (1.11) at −1.15 eV. It stays above half of that from −1.38 to −1.02 eV. Within 1.5 eV of the Fermi level it is lowest (0.081) at −0.85 eV.", "The remaining notes are on the crystal's structure and ground state.", "In its magnetic order, a distortion shifts atoms by up to 0.01 Å, which is averaged out in the structure that is given."]}, "run_times": {"this_property": ["Our DFT code, r²SCAN single point with density of states (28 atoms, 75 k-points, 600-point k-mesh for the density of states, spin-polarised): 7.0 min on 16 vCPUs (AMD EPYC)."]}}